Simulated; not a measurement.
{"formula": "SrPd2P2", "space_group": "I4/mmm", "property": "band gap", "method": {"name": "HSE06, without phonons or spin–orbit coupling", "program": "dft", "known_error": "In our tests HSE06 closed several narrow gaps, of up to 0.3 eV, and an optical one of 0.75 eV. A zero can also be false where the real crystal has a lower symmetry."}, "caution": "The crystal's structure or ground state is in some doubt; see the notes after the results.", "values": {"band_gap_eV": 0.0}, "measured": ["Measured: band gap 0 eV (a metal, no gap).", "Measured: band gap 0 eV (ThCr2Si2 type, a metal, no gap)."], "structure": {"cell": {"a": 4.25, "c": 9.768}, "sites": [["Sr", "2a", 0, 0, 0], ["Pd", "4d", 0, 0.5, 0.25], ["P", "4e", 0, 0, 0.3862]], "relaxed_in": "r²SCAN", "starting_structure": "a measured one from the Crystallography Open Database"}, "ground_state": {"method": "r²SCAN", "program": "dft", "energy_above_hull_meV_per_atom": 6, "band_gap_eV": 0.0, "magnetic_order": "none"}, "notes_on_the_results": {"notes": ["The remaining notes are on the crystal's structure and ground state.", "Learned potentials relaxed some other structures of this formula and put them higher, and DFT didn't calculate them, so one may still be lower."]}, "run_times": {"this_property": ["HSE06 single point with band energies (5 atoms, 243 k-points, bands at 5 k-points): 59 s on 16 vCPUs (AMD EPYC)."]}}